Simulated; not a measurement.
{"formula": "MnRhPdAl", "space_group": "I-4m2", "property": "Bader charges", "method": {"name": "r²SCAN, with Bader's analysis of the density", "program": "our DFT code", "known_error": "In our tests on over 100 crystals, our DFT code's and VASP's mean charges of an element differed by 0.01 e in the median, and by about 0.3 e at most, in perchlorates, where our DFT code's match a calculation with all the electrons."}, "notes": ["A Bader charge is not an oxidation state: in a salt it's usually smaller, and in an alloy it also counts how the atoms share the space.", "Our own script averages the atoms' charges, and gives any maximum of the density on a bond between two like atoms of a non-metal or metalloid to those atoms.", "Electrons between the atoms, as in an electride, count as an atom's unless the density has a maximum there.", "The remaining notes are on the crystal's structure and ground state.", "r²SCAN can give a metal moments that are too large, or that the real one lacks, and can choose the wrong order."], "caution": "The crystal's structure or ground state is in some doubt; see the notes after the results.", "structure": {"cell": {"a": 4.15, "c": 6.507}, "sites": [["Mn", "2a", 0, 0, 0], ["Rh", "2c", 0, 0.5, 0.25], ["Pd", "2d", 0, 0.5, 0.75], ["Al", "2b", 0, 0, 0.5]], "relaxed_in": "r²SCAN", "starting_structure": "a calculated one from the Alexandria database"}, "values": {"mean_charges_e": {"Mn": 0.84, "Rh": -1.45, "Pd": -1.19, "Al": 1.79}, "mean_basin_volumes_Å3": {"Mn": 10.4, "Rh": 20.1, "Pd": 18.9, "Al": 6.6}}, "ground_state": {"method": "r²SCAN", "program": "our DFT code", "energy_above_hull_meV_per_atom": 65, "magnetic_order": "antiferromagnetic"}, "notes_on_the_results": {"notes": ["The remaining notes are on the crystal's structure and ground state.", "The crystal's relaxation began in space group F-43m with 4 atoms in the primitive cell, and didn't keep that symmetry.", "Against the structure on which the magnetic orders were first compared, the lowest one's relaxation strains the crystal by up to 6.9%."]}, "run_times": {"this_property": ["Our DFT code, r²SCAN single point with Bader charges (8 atoms, 2,048 k-points, spin-polarised): 32 s on 16 vCPUs (AMD EPYC)."]}}